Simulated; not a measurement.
{"formula": "Zr2PdPt5", "space_group": "Pbam", "property": "optical response and colour of a metal", "method": {"name": "r²SCAN", "program": "dft", "known_error": "In our tests on 21 metals, its reflectance near 633 nm missed the measured one by 4 percentage points in the median, but by 19 to 28 in copper, TiN and AuAl₂, and in an earlier test by 38 in VN."}, "notes": ["The spectrum is that of independent particles, without local fields or spin–orbit coupling. The free electrons' damping isn't calculated, but taken as 0.1 eV. The transitions between bands are smeared by 0.1 eV, and their lifetimes, which would smooth peaks and dips, are left out.", "A reflectance is a flat surface's at normal incidence, and the colour is that of its mirror reflection in daylight. They and ε are means over polarisations. The film is free-standing and has that mean ε, and the sunlight is AM1.5G. The sphere is far smaller than the wavelength, and a value for a range is a mean over photon energy.", "The lowest plasmon is taken as the first energy at which ε₁ rises through zero with an ε₂ under 2, or under 5 if that zero is sharp. The strongest peak of energy loss can lie far higher. Over 8 eV ε₁ often grazes zero, so the plasmon can be many eV wide, and another zero could have counted. Its energy hasn't been tested against measurement."], "structure": {"cell": {"a": 5.677, "b": 11.359, "c": 4.023}, "sites": [["Zr", "4g", 0.2491, 0.375, 0], ["Pd", "2b", 0, 0, 0.5], ["Pt", "2d", 0, 0.5, 0.5], ["Pt", "4g", 0.2494, 0.1244, 0], ["Pt", "4h", 0.0002, 0.7498, 0.5]], "relaxed_in": "r²SCAN", "starting_structure": "a calculated one from the Alexandria database"}, "values": {"unscreened_plasma_energy_of_free_electrons_eV": 2.38, "polarisation_of_plasmon_and_onset": "none, as they are those of the mean ε", "lowest_plasmon_eV": 12.84, "interband_onset_eV": null, "reflectance_percent": {"450 nm": 62, "550 nm": 58, "633 nm": 60, "650 nm": 60}, "permittivity_at_633_nm": {"ε1": 20, "ε2": 40}, "interband_ε2": {"0.5 eV": 0.6, "0.75 eV": 3.3, "1 eV": 10, "1.25 eV": 17, "1.5 eV": 27, "2 eV": 38, "3 eV": 31, "5 eV": 9.5}, "colour_CIELAB": {"L*": 81, "a*": 1, "b*": -2, "C*": 3}, "sunlight_absorbed_by_an_opaque_piece_percent": 43, "daylight_through_a_10_nm_film_percent": 11, "width_of_hyperbolic_range_eV": 0.0, "absorption_of_a_small_sphere_in_water_um2_per_um3": {"400 to 700 nm": 6.4, "700 to 1350 nm": 1.4}, "mean_interband_ε2_from_800_to_2500_nm": 11}, "ground_state": {"method": "r²SCAN", "program": "dft", "energy_above_hull_meV_per_atom": 6, "magnetic_order": "none"}, "notes_on_the_results": {"notes": ["The mean ε₁ first rises through zero at 0.40 eV, but with an ε₂ of 8.8 that is too damped to count as a plasmon. The lowest zero that is sharp, or has little loss, is the plasmon at 12.84 eV.", "Up to 8 eV, the mean ε₂ of the transitions between bands has a local peak of 41 at 1.9 eV. It is already over 1 at 0.3 eV, the lowest energy that is looked at, so no onset is given. But it falls under 1 higher up. Counting only energies below 5 eV, it stays there longest from 0.34 eV, and that stretch ends at 0.58 eV. A clear window, in which it stays under 1 just above the plasmon, is looked for only where the plasmon lies under 5 eV.", "The absorption of a small sphere of it in water has no strong, clear peak between 0.5 and 5 eV, but rises to 49 μm² per μm³ by 5 eV. The sphere's plasmon needs ε₁ near −3.5 and a small ε₂.", "From 2.80 eV to 2.91 eV, ε₁ is negative for one polarisation and positive for another. But to count as hyperbolic it has to be larger in size than ε₂ in both, and no such range is 0.05 eV wide. Within that stretch it comes nearest at 2.86 eV, where ε is −1.7 + 34i along a, −1.7 + 34i along b and 2.3 + 36i along c."]}, "run_times": {"this_property": ["r²SCAN single point with independent-particle optics (16 atoms, 240 k-points, 120-point k-mesh for the optics, 293 bands, k·p interpolation between the k-points): 7.6 min on 4 vCPUs (Intel Xeon)."]}}